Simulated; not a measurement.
{"formula": "BaSi7P10", "space_group": "P1", "property": "dielectric response", "method": {"name": "r²SCAN perturbation theory, at 0 K", "program": "dft", "known_error": "In our tests against measurements, in r²SCAN, electronic permittivities of main-group and closed-shell compounds were typically 4% too high (65 crystals), and static ones under 20 were 4% off (85, mostly measured at room temperature)."}, "notes": ["In our tests on crystals that have gaps under 1.5 eV and no Pb or Bi, the electronic permittivity was up to 40% off.", "The indices and the reflectance, at normal incidence, hold well below the gap and above the vibrations, and the polarisability is by Clausius and Mossotti's relation. A single permittivity is a mean over directions, and the single index and the reflectance follow from the mean electronic permittivity. The principal indices are listed lowest first, and the birefringence is their spread.", "Tensors have x along a and y in the plane of a and b, and a Born tensor is that of the atom at its site's listed position, with a row for each direction of the field. An element's sites are numbered in the structure's order.", "The listed frequencies are harmonic, at Γ and transverse, with each degenerate set given once. Stability away from Γ wasn't calculated.", "The static permittivity is for a cell that keeps its shape, so it leaves out any part from a piezoelectric strain."], "caution": "Some of these results are doubtful; see the notes after them.", "values": {"static_permittivity": 13.7, "electronic_permittivity": 10.0, "ionic_permittivity": 3.69, "refractive_index": 3.16, "principal_refractive_indices": [3.133, 3.15, 3.209], "birefringence": 0.076, "reflectance_below_the_gap": 0.27, "electronic_polarisability_Å3_per_formula_unit": 66.7, "static_permittivity_tensor": [[13.6, 0.2, 0], [0.2, 14.0, -0.5], [0, -0.5, 13.6]], "electronic_permittivity_tensor": [[9.93, 0.01, -0.01], [0.01, 10.1, -0.23], [-0.01, -0.23, 9.99]], "born_charges_e": [{"site": "Ba", "mean": 3.27, "tensor": [[3.19, 0.02, -0.04], [0.04, 3.45, -0.04], [0.03, -0.08, 3.19]]}, {"site": "Si1", "mean": 2.03, "tensor": [[2.08, -0.07, 0], [-0.13, 2.14, 0.1], [0.43, 0.23, 1.88]]}, {"site": "Si2", "mean": 2.26, "tensor": [[2.07, -0.22, -0.1], [0.44, 2.54, -0.12], [-0.07, 0.44, 2.17]]}, {"site": "Si3", "mean": 2.27, "tensor": [[2.0, -0.03, -0.17], [-0.14, 2.35, 0.38], [0.02, -1.03, 2.48]]}, {"site": "Si4", "mean": 1.92, "tensor": [[1.96, 0.03, -0.28], [0.05, 1.69, -0.36], [0.04, 0.09, 2.11]]}, {"site": "Si5", "mean": 2.2, "tensor": [[2.27, -0.39, 0.3], [-0.21, 2.28, -0.05], [-0.33, 0.11, 2.05]]}, {"site": "Si6", "mean": 2.2, "tensor": [[2.2, 0.46, 0.12], [-0.37, 2.0, -0.51], [0.08, 0.22, 2.41]]}, {"site": "Si7", "mean": 2.04, "tensor": [[2.28, 0.19, 0.53], [0.43, 1.63, 0.36], [0.17, -0.14, 2.2]]}, {"site": "P1", "mean": -1.62, "tensor": [[-1.34, 0.26, -0.02], [0.25, -1.42, -0.11], [0.02, 0.12, -2.12]]}, {"site": "P2", "mean": -1.68, "tensor": [[-2.21, 0.04, 0.17], [-0.04, -1.54, 0.21], [0.21, 0.27, -1.29]]}, {"site": "P3", "mean": -1.74, "tensor": [[-1.73, -0.14, 0.03], [-0.22, -1.72, -0.44], [0.12, -0.25, -1.75]]}, {"site": "P4", "mean": -1.87, "tensor": [[-1.87, 0.23, -0.13], [0.17, -1.81, 0.24], [-0.14, -0.15, -1.93]]}, {"site": "P5", "mean": -2.17, "tensor": [[-2.19, -0.23, -0.01], [-0.4, -2.44, -0.57], [0.05, -0.51, -1.89]]}, {"site": "P6", "mean": -2.19, "tensor": [[-2.18, 0.2, -0.18], [0.2, -1.49, 0.12], [-0.42, 0.21, -2.91]]}, {"site": "P7", "mean": -1.75, "tensor": [[-1.77, -0.13, -0.12], [-0.06, -2.11, 0.07], [-0.1, 0.41, -1.35]]}, {"site": "P8", "mean": -1.68, "tensor": [[-1.92, 0.13, -0.22], [0.12, -1.58, 0.52], [-0.37, 0.38, -1.55]]}, {"site": "P9", "mean": -1.77, "tensor": [[-1.28, -0.1, -0.14], [-0.02, -2.09, 0.12], [0.05, 0.07, -1.94]]}, {"site": "P10", "mean": -1.74, "tensor": [[-1.58, -0.27, 0.26], [-0.1, -1.87, 0.07], [0.22, -0.37, -1.76]]}], "infrared_active_frequencies_cm-1": [64, 69, 73, 122, 132, 139, 146, 149, 158, 161, 170, 178, 179, 190, 196, 199, 207, 209, 220, 223, 234, 246, 252, 291, 315, 320, 337, 340, 352, 356, 412, 420, 428, 434, 437, 441, 451, 454, 458, 463, 469, 470, 477, 484, 487, 493, 503, 505, 513, 515, 521], "permittivity_that_each_adds": [0.52, 0.7, 0.59, 0.01, 0.04, 0.0, 0.02, 0.13, 0.01, 0.06, 0.03, 0.02, 0.02, 0.02, 0.03, 0.02, 0.01, 0.05, 0.09, 0.02, 0.01, 0.02, 0.03, 0.0, 0.0, 0.0, 0.01, 0.0, 0.01, 0.01, 0.0, 0.01, 0.04, 0.05, 0.02, 0.03, 0.01, 0.02, 0.02, 0.02, 0.08, 0.03, 0.18, 0.09, 0.09, 0.04, 0.18, 0.06, 0.1, 0.05, 0.09], "other_optical_frequencies_cm-1": [], "highest_polar_longitudinal_frequency_cm-1": 535}, "structure": {"cell": {"a": 6.218, "b": 8.157, "c": 8.203, "alpha": 106.8, "beta": 98.75, "gamma": 105.32}, "sites": [["Ba", "1a", -0.002, 0.0011, 0.0004], ["Si", "1a", 0.0407, 0.825, 0.4482], ["Si", "1a", 0.2354, 0.586, 0.0878], ["Si", "1a", 0.4145, 0.2986, 0.7394], ["Si", "1a", 0.4861, 0.6427, 0.5236], ["Si", "1a", 0.5692, 0.0114, 0.3634], ["Si", "1a", 0.6651, 0.3833, 0.1722], ["Si", "1a", 0.9463, 0.4645, 0.6196], ["P", "1a", 0.1008, 0.3566, 0.8182], ["P", "1a", 0.2087, 0.7265, 0.6459], ["P", "1a", 0.2784, 0.092, 0.4575], ["P", "1a", 0.3527, 0.4327, 0.2535], ["P", "1a", 0.4493, 0.8453, 0.0837], ["P", "1a", 0.5436, 0.1678, 0.9136], ["P", "1a", 0.6659, 0.554, 0.7262], ["P", "1a", 0.7554, 0.9069, 0.5576], ["P", "1a", 0.8352, 0.255, 0.3486], ["P", "1a", 0.9178, 0.6393, 0.1659]], "relaxed_in": "r²SCAN", "starting_structure": "a calculated one from the Open Quantum Materials Database"}, "ground_state": {"method": "r²SCAN", "program": "dft", "energy_above_hull_meV_per_atom": 0, "magnetic_order": "none"}, "notes_on_the_results": {"notes": ["The k-mesh may be coarse for the vibrations. It wasn't refined further, since a small error in their forces would change the static permittivity by under 4%.", "The least direct gap is only 1.12 eV in r²SCAN, whose gaps are usually too narrow, so the electronic permittivity and the figures that follow from it may be too large. In our tests r²SCAN's ε∞ was 7% above measurement in GaAs, but 29% in Cu₂O, whose band edge has d states.", "Of the 3.69 that the ions add to the mean permittivity, 0.70 comes from the vibration at 69 cm⁻¹ (kinetic energy 76% Ba, 14% P and 10% Si), 0.59 from that at 73 cm⁻¹ (76% Ba, 14% P and 10% Si) and 0.52 from that at 64 cm⁻¹ (75% Ba, 14% P and 11% Si). The polar vibrations' mean frequency, weighted by what each adds and taken over inverse squares, is 94 cm⁻¹.", "The lowest optical vibration's kinetic energy is 75% Ba, 14% P and 11% Si, and the highest one's 64% Si and 36% P.", "The remaining notes are on the crystal's structure and ground state.", "At its size, the gap in r²SCAN is typically 20 to 40% too narrow, by our tests, and can be under half the real one."]}, "run_times": {"this_property": ["r²SCAN DFPT Γ-point phonons, permittivity and Born charges with their ground state (18 atoms, 80 k-points, further k-points of its own for the field's response): 3.5 min on 16 vCPUs (AMD EPYC)."]}}